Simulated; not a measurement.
{"formula": "Dy2InGe2", "space_group": "P4/mbm", "property": "Bader charges", "method": {"name": "r²SCAN, with Bader's analysis of the density", "program": "our DFT code", "known_error": "In our tests on ten compounds of lanthanides with 4f in the core, our DFT code's charge on the lanthanide was 0.03 to 0.08 e higher than VASP's, and no other element's differed by more."}, "notes": ["A Bader charge is not an oxidation state: in a salt it's usually smaller, and in an alloy it also counts how the atoms share the space.", "Our own script averages the atoms' charges, and gives any maximum of the density on a bond between two like atoms of a non-metal or metalloid to those atoms.", "Electrons between the atoms, as in an electride, count as an atom's unless the density has a maximum there.", "The remaining notes are on the crystal's structure and ground state.", "Dy is calculated as trivalent, with its 4f electrons held in the core, so their moment and levels are left out. Its PAW file is pslibrary's, regenerated with an added f projector that was set by agreement with VASP."], "structure": {"cell": {"a": 7.34, "c": 4.18}, "sites": [["Dy", "4g", 0.1787, 0.6787, 0], ["In", "2b", 0, 0, 0.5], ["Ge", "4h", 0.3791, 0.8791, 0.5]], "relaxed_in": "r²SCAN", "starting_structure": "a measured one from the Crystallography Open Database"}, "values": {"mean_charges_e": {"Dy": 1.47, "In": -0.35, "Ge": -1.29}, "mean_basin_volumes_Å3": {"Dy": 17.9, "In": 26.7, "Ge": 25.0}}, "ground_state": {"method": "r²SCAN", "program": "our DFT code", "energy_above_hull_meV_per_atom": 0, "magnetic_order_without_4f_moments": "none"}, "run_times": {"this_property": ["Our DFT code, r²SCAN single point with Bader charges (10 atoms, 384 k-points): 29 s on 4 vCPUs (AMD EPYC)."]}}